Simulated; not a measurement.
{"formula": "C14H17NO", "space_group": "P-1", "property": "band gap", "method": {"name": "HSE06, without phonons or spin–orbit coupling, but for the values that name the coupling", "program": "dft", "known_error": ""}, "notes": ["Coordinates of k are in the reciprocal axes of the conventional cell."], "structure": {"cell": {"a": 6.554, "b": 8.225, "c": 11.072, "alpha": 68.45, "beta": 81.39, "gamma": 81.85}, "sites": [["C", "2i", 0.0008, 0.2688, 0.4317], ["C", "2i", 0.0308, 0.7493, 0.7849], ["C", "2i", 0.0377, 0.1997, 0.6716], ["C", "2i", 0.0467, 0.2591, 0.0889], ["C", "2i", 0.0865, 0.7734, 0.9972], ["C", "2i", 0.0899, 0.2791, 0.2983], ["C", "2i", 0.1232, 0.1828, 0.5429], ["C", "2i", 0.1968, 0.8066, 0.3061], ["C", "2i", 0.1938, 0.6593, 0.5475], ["C", "2i", 0.2522, 0.2976, 0.0426], ["C", "2i", 0.2932, 0.3195, 0.2502], ["C", "2i", 0.3001, 0.6644, 0.4174], ["C", "2i", 0.3409, 0.3053, 0.9079], ["C", "2i", 0.3715, 0.3282, 0.1247], ["H", "2i", 0.0017, 0.8567, 0.0489], ["H", "2i", 0.0753, 0.3263, 0.6705], ["H", "2i", 0.1146, 0.0971, 0.7495], ["H", "2i", 0.1374, 0.6497, 0.0722], ["H", "2i", 0.1872, 0.786, 0.7482], ["H", "2i", 0.2241, 0.8357, 0.9413], ["H", "2i", 0.233, 0.9352, 0.3004], ["H", "2i", 0.2407, 0.3925, 0.835], ["H", "2i", 0.2565, 0.7924, 0.2128], ["H", "2i", 0.279, 0.59, 0.6317], ["H", "2i", 0.2984, 0.5349, 0.4098], ["H", "2i", 0.3554, 0.1763, 0.8981], ["H", "2i", 0.3916, 0.3433, 0.3111], ["H", "2i", 0.4637, 0.684, 0.4112], ["H", "2i", 0.494, 0.3531, 0.8834], ["H", "2i", 0.4688, 0.0354, 0.4007], ["H", "2i", 0.5294, 0.3604, 0.0895], ["O", "2i", 0.404, 0.0207, 0.6343], ["N", "2i", 0.2983, 0.0971, 0.5242]], "relaxed_in": "r²SCAN+rVV10", "starting_structure": "a measured one from the Crystallography Open Database"}, "values": {"band_gap_eV": 3.97, "gap_type": "indirect, but nearly direct", "valence_top_at": "zone-boundary point k = (0.5, 0.5, 0)", "conduction_bottom_at": "zone-boundary point k = (0.5, 0, 0)", "least_direct_gap_eV": 3.98, "least_direct_gap_at": "zone-boundary point k = (0.5, 0.5, 0)", "band_gap_with_spin_orbit_eV": 3.97}, "ground_state": {"method": "r²SCAN+rVV10", "program": "dft", "energy_above_hull_meV_per_atom": 175, "band_gap_eV": 3.13, "magnetic_order": "none"}, "notes_on_the_results": {"notes": ["Spin–orbit coupling doesn't change the gap in r²SCAN on this structure, and so is taken not to change HSE06's.", "The remaining notes are on the crystal's structure and ground state.", "Its volume ends 10% smaller and its cell's b ends 6% shorter than in the measured structure from which it began. The calculation leaves out thermal and zero-point expansion."]}, "run_times": {"this_property": ["HSE06 single point with band energies (66 atoms, 12 k-points, bands at 7 k-points): 29 s on 16 vCPUs (AMD EPYC).", "r²SCAN single point, 2 runs (66 atoms): 6 s (18 k-points) and 17 s (72 k-points) on 16 vCPUs (AMD EPYC).", "r²SCAN single point with band energies, 3 runs (66 atoms, 18 k-points): from 12 s (bands at 45 k-points) to 22 s (bands at 110 k-points) on 16 vCPUs (AMD EPYC), summing to 46 s.", "r²SCAN+SOC single point with band energies (66 atoms, 18 k-points, with a search for the band edges over many further k-points): 26 s on 16 vCPUs (AMD EPYC).", "Together these used 33 vCPU-minutes.", "Of these, the runs added for a study of the band edges with spin–orbit coupling (methods run: r²SCAN, r²SCAN+SOC) used 25 vCPU-minutes.", "A calculation may also rest on runs that weren't added for it."]}}